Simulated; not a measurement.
{"formula": "C18H12ClN2O2Rh", "space_group": "P-1", "property": "Bader charges", "method": {"name": "r²SCAN+rVV10, with Bader's analysis of the density", "program": "our DFT code", "known_error": "In our tests on over 100 crystals, our DFT code's and VASP's mean charges of an element differed by 0.01 e in the median, and by about 0.3 e at most, in perchlorates, where our DFT code's match a calculation with all the electrons."}, "notes": ["Sites are numbered by element in the order of the structure's list, and are given only where an element's atoms differ by 0.05 e or more.", "A Bader charge is not an oxidation state: in a salt it's usually smaller, and in an alloy it also counts how the atoms share the space.", "Our own script averages the atoms' charges, and gives any maximum of the density on a bond between two like atoms of a non-metal or metalloid to those atoms.", "The remaining notes are on the crystal's structure and ground state.", "In a crystal of molecules, the gap in r²SCAN+rVV10 was typically 35 to 45% narrower than by G₀W₀ in our tests."], "values": {"mean_charges_e": {"N": -1.34, "H": 0.08, "Rh": 0.6, "C": 0.23, "O": -1.2, "Cl": -0.63}, "charges_of_unlike_sites_e": {"N1": -1.38, "N2": -1.3, "H1": 0.07, "H2": 0.11, "H3": 0.07, "H4": 0.07, "H5": 0.12, "H6": 0.09, "H7": 0.07, "H8": 0.09, "H9": 0.04, "H10": 0.06, "H11": 0.06, "H12": 0.06, "C1": 1.08, "C2": 0.05, "C3": 0.38, "C4": -0.01, "C5": 0.02, "C6": 0.87, "C7": 0.36, "C8": 0.51, "C9": 0.31, "C10": -0.14, "C11": -0.04, "C12": -0.04, "C13": -0.04, "C14": -0.19, "C15": 0.09, "C16": -0.03, "C17": -0.03, "C18": 1.04}, "mean_basin_volumes_Å3": {"N": 11.2, "H": 6.7, "Rh": 21.3, "C": 10.9, "O": 20.1, "Cl": 34.8}}, "structure": {"cell": {"a": 6.89, "b": 9.082, "c": 13.867, "alpha": 94.87, "beta": 103.58, "gamma": 105.42}, "sites": [["N", "2i", 0.209, 0.0984, 0.1836], ["N", "2i", 0.2421, 0.2675, 0.0848], ["H", "2i", 0.1566, 0.8127, 0.3194], ["H", "2i", 0.1575, 0.0887, 0.3251], ["H", "2i", 0.189, 0.671, 0.1652], ["H", "2i", 0.1349, 0.4568, 0.0578], ["H", "2i", 0.2428, 0.8106, 0.0208], ["H", "2i", 0.243, 0.3895, 0.9648], ["H", "2i", 0.2861, 0.8112, 0.5671], ["H", "2i", 0.2873, 0.8503, 0.746], ["H", "2i", 0.3047, 0.029, 0.4707], ["H", "2i", 0.3158, 0.2861, 0.5523], ["H", "2i", 0.3173, 0.3266, 0.7312], ["H", "2i", 0.4116, 0.4949, 0.0824], ["Rh", "2i", 0.15, 0.3966, 0.2775], ["C", "2i", 0.0791, 0.5252, 0.3694], ["C", "2i", 0.1786, 0.8718, 0.2566], ["C", "2i", 0.1817, 0.022, 0.2629], ["C", "2i", 0.1977, 0.7922, 0.1684], ["C", "2i", 0.2273, 0.8676, 0.0893], ["C", "2i", 0.2077, 0.2471, 0.1748], ["C", "2i", 0.2378, 0.0249, 0.0975], ["C", "2i", 0.2621, 0.1356, 0.0344], ["C", "2i", 0.2597, 0.4119, 0.045], ["C", "2i", 0.2861, 0.1232, 0.9378], ["C", "2i", 0.2936, 0.9239, 0.6029], ["C", "2i", 0.2944, 0.9452, 0.7032], ["C", "2i", 0.3027, 0.0465, 0.5486], ["C", "2i", 0.2987, 0.1108, 0.8517], ["C", "2i", 0.3038, 0.0911, 0.7505], ["C", "2i", 0.3119, 0.1912, 0.5949], ["C", "2i", 0.3127, 0.2144, 0.6952], ["C", "2i", 0.3999, 0.4061, 0.3621], ["O", "2i", 0.0301, 0.6021, 0.4227], ["O", "2i", 0.4405, 0.5883, 0.5859], ["Cl", "2i", 0.1694, 0.6131, 0.8404]], "relaxed_in": "r²SCAN+rVV10", "starting_structure": "a measured one from the Crystallography Open Database"}, "ground_state": {"method": "r²SCAN+rVV10", "program": "our DFT code", "energy_above_hull_meV_per_atom": 297, "magnetic_order": "none"}, "notes_on_the_results": {"notes": ["The remaining notes are on the crystal's structure and ground state.", "Its volume ends 7% smaller than in the measured structure from which it began. The calculation leaves out thermal and zero-point expansion."]}, "run_times": {"this_property": ["Our DFT code, r²SCAN+rVV10 single point with Bader charges (72 atoms, 56 k-points): 82 s on 16 vCPUs (AMD EPYC)."]}}